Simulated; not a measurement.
{"material": "amorphous SiO₂/largely crystalline HfO₂ with an oxide layer of 50% Ba and 50% Te", "family": "dipole layers between amorphous silica and largely crystalline hafnia", "design": {"dopant": "Te", "codopant": "Ba", "share": 50}, "added_cations_1e14_per_cm2": {"Ba": 3.63, "Te": 3.63}, "method": "Learned potentials made this structure. NEP89 quenched the two films, and PET-MAD relaxed them, and then, with every mass set to 25 u, melted the middle of the stack at 5000 K, held it at 3200 K for 4.5 ps, cooled it to 1400 K in 9 ps and then to 100 K, and relaxed it. r²SCAN at 500 eV (PAW, Γ point, dipole correction) then relaxed it for up to 12 steps, towards 0.12 eV/Å. Atoms tagged 0 stayed where the potentials put them, and those tagged 2 moved as one body. The undoped stacks' and crystalline oxides' values were calculated beforehand in the DFT code, with the same PAW files. A threshold shift is the vacuum step of a blank, which is the same stack with a layer of HfO₂, less this stack's.", "check_against_measurements": "This method missed its check: for six elements, differences between mean shifts were 0.32 V off, where 0.25 was allowed and predicting no change gives 0.44. That supports a large change's direction, and not its size. The other quantities are unchecked. No measured shift was compared for Ba. No measured shift was compared for Te.", "limits": "There is no silicon channel, gate metal or fixed charge, and the layer was put at the interface by hand. The potentials have no explicit long-range electrostatics. PET-MAD's energies favour large dipoles more than r²SCAN's do, so it probably exaggerates differences between layers. The slab's free faces can set its gap. The melt's height is fixed by an assumed volume for each oxide, which the added thickness mostly repeats.", "note": "This is one small glass. Its step scatters from glass to glass by 0.6 to 1.2 V, depending on the layer, so only the mean of many is a prediction. A state's shares are as the DFT code divides it among the atoms, and another division would give other shares.", "zero_of_the_shifts": "The blank only adds HfO₂ to HfO₂, which should shift nothing, yet its vacuum step lies 0.26 ± 0.05 V from that of the stack with no layer, for an unknown cause. So the zero of these shifts is unsure by about that much, and those from the blank were mostly more negative than the measured ones.", "threshold_shift_of_all_cells_V": {"mean": -1.042, "standard_error": 0.08, "cells": 127, "mean_from_the_stack_with_no_layer": -0.766}, "r2SCAN": {"vacuum_step_hafnia_less_silica_eV": 0.721, "slab_gap_eV": 2.803, "highest_filled_state_shares": {"O": 0.78, "Si": 0.0, "Hf": 0.03, "Te": 0.18, "Ba": 0.0}, "lowest_empty_state_shares": {"O": 0.44, "Si": 0.02, "Hf": 0.01, "Te": 0.52, "Ba": 0.01}, "threshold_shift_V": -2.546, "largest_force_left_eV_per_angstrom": 0.403, "dopants": {"Ba": {"effective_coordination_number": 5.35, "oxygen_bond_angstrom": 2.685, "share_of_its_oxygens_on_Si": 0.41, "share_of_its_oxygens_on_Hf": 0.5}, "Te": {"effective_coordination_number": 3.15, "oxygen_bond_angstrom": 1.908, "share_of_its_oxygens_on_Si": 0.15, "share_of_its_oxygens_on_Hf": 0.62}}, "Si_O_Si_bridges": 45, "oxygens_on_one_Si": 6, "O_O_bonds": 0}, "structure_from_the_learned_potentials": {"cell_angstrom": [10.5, 10.5, 30.0], "elements": "O Si O O O O O O Si Si O O O Si O O O Si O O Si O O O Si Si O Si Si Si Si O O O O O O Si Si O Si O Si O O O O O Si Si O O O Si O O O Si O O Si O Si O O Si Si O O O O O Hf O O O Hf O O O O O O O O O Hf O Hf O O O O O O O Hf O O O O O Hf O Hf O O O Hf O Hf Hf Hf O O O Hf O Hf Hf O O O Hf Hf O Hf O Hf O O Hf O O O Hf O Hf Hf Hf O Hf O O O O O O Te Ba O Ba Te O O O O O Ba Ba Te O O Te", "tags": "11000011000111110101000110110001100010001001010111000100100101010110100021211122221122221212212211122111121222221212111121122122212211111212211111111111111111111111", "positions_angstrom": [[0.826, 5.114, 11.704], [0.812, 0.989, 9.317], [7.84, 9.416, 5.762], [8.157, 5.403, 7.552], [1.144, 0.239, 6.009], [3.814, 4.537, 5.75], [6.536, 8.821, 10.535], [6.459, 0.916, 9.909], [5.002, 1.686, 6.284], [2.759, 5.348, 6.712], [5.724, 2.92, 5.539], [3.417, 1.601, 11.227], [4.253, 9.873, 9.955], [3.141, 0.104, 10.928], [9.503, 3.212, 12.185], [6.507, 6.885, 12.557], [7.448, 3.324, 9.06], [9.806, 4.73, 11.534], [1.737, 1.59, 8.131], [2.75, 9.767, 12.319], [8.158, 5.497, 5.924], [0.932, 2.723, 5.811], [3.029, 6.828, 6.131], [9.333, 4.845, 9.964], [9.474, 9.432, 11.776], [9.995, 9.21, 8.815], [9.726, 8.712, 10.329], [10.19, 1.798, 11.818], [6.322, 9.556, 6.328], [4.019, 7.942, 6.746], [8.679, 4.283, 8.602], [5.342, 5.787, 10.073], [1.635, 9.108, 17.558], [1.177, 5.092, 6.611], [6.14, 9.698, 7.946], [0.122, 8.522, 5.766], [0.847, 1.282, 12.832], [4.744, 5.787, 8.608], [5.435, 4.437, 5.993], [9.903, 0.354, 8.864], [7.355, 5.553, 12.882], [5.652, 0.36, 5.668], [0.051, 3.935, 6.389], [6.654, 4.372, 12.014], [9.838, 3.474, 7.784], [5.169, 3.282, 10.147], [8.956, 8.503, 7.802], [1.678, 10.433, 10.149], [1.45, 10.271, 13.232], [6.147, 2.356, 9.224], [4.578, 7.365, 8.183], [5.369, 8.294, 5.914], [9.338, 4.465, 5.435], [6.662, 8.456, 12.129], [8.583, 6.984, 5.524], [2.973, 9.179, 6.656], [0.346, 2.164, 10.347], [1.333, 9.26, 6.613], [5.412, 1.902, 7.83], [3.973, 4.855, 12.056], [9.041, 8.372, 6.18], [5.573, 9.23, 13.012], [1.845, 1.586, 6.511], [8.203, 8.806, 12.528], [5.596, 4.886, 7.555], [5.268, 4.564, 11.198], [5.833, 9.934, 9.556], [3.397, 1.702, 6.102], [0.27, 9.193, 12.716], [3.217, 5.222, 8.295], [0.969, 8.95, 8.169], [6.674, 5.241, 5.294], [6.521, 7.78, 24.279], [5.82, 3.453, 16.001], [10.477, 6.042, 24.653], [4.267, 4.399, 19.019], [2.876, 5.881, 19.392], [9.352, 2.551, 21.027], [2.419, 9.538, 24.7], [5.224, 9.529, 24.649], [2.738, 4.282, 22.876], [0.018, 4.293, 22.689], [4.071, 9.591, 21.041], [6.551, 1.324, 18.555], [2.42, 6.032, 24.694], [7.994, 0.783, 22.888], [6.52, 0.781, 24.276], [7.666, 9.534, 24.706], [0.294, 4.205, 20.587], [0.025, 0.784, 22.692], [9.489, 4.201, 19.026], [10.47, 2.545, 24.643], [2.744, 0.783, 22.885], [9.457, 8.869, 16.5], [5.275, 7.774, 22.691], [7.996, 7.787, 22.895], [2.952, 9.616, 19.003], [1.719, 10.134, 14.758], [1.73, 0.876, 18.994], [5.267, 4.279, 22.683], [2.414, 2.537, 24.695], [1.364, 2.454, 20.878], [5.685, 0.709, 20.598], [1.393, 9.242, 20.318], [2.882, 2.545, 19.406], [0.026, 7.799, 22.7], [7.357, 5.11, 14.465], [7.99, 4.289, 22.883], [3.858, 6.032, 23.166], [7.661, 2.534, 24.694], [9.108, 6.037, 23.179], [1.27, 4.286, 24.272], [0.7, 7.465, 17.175], [5.273, 0.776, 22.688], [3.509, 2.305, 17.357], [5.223, 6.025, 24.645], [5.362, 7.91, 20.619], [9.508, 1.064, 18.93], [0.025, 7.836, 20.647], [8.293, 5.854, 19.088], [5.219, 2.532, 24.642], [9.46, 9.529, 21.077], [9.995, 7.192, 18.757], [1.276, 7.787, 24.283], [1.271, 0.786, 24.277], [4.203, 5.977, 21.079], [3.86, 9.533, 23.171], [7.666, 6.03, 24.704], [9.104, 2.538, 23.169], [10.343, 6.625, 15.526], [10.476, 9.545, 24.663], [3.854, 2.533, 23.165], [4.174, 2.646, 20.997], [6.616, 6.367, 20.151], [6.564, 9.463, 20.35], [8.155, 2.538, 19.271], [1.726, 4.17, 19.109], [6.516, 4.282, 24.271], [0.209, 0.716, 20.476], [9.112, 9.538, 23.183], [2.744, 7.785, 22.888], [5.594, 4.311, 20.517], [2.273, 6.341, 17.525], [9.255, 6.034, 20.995], [1.351, 6.155, 20.67], [4.256, 0.782, 19.169], [3.868, 7.54, 14.81], [6.738, 2.495, 20.795], [7.368, 3.136, 15.063], [2.449, 3.655, 10.361], [8.574, 2.853, 16.43], [5.135, 5.898, 16.629], [5.022, 1.148, 17.233], [6.989, 4.254, 18.94], [9.19, 0.539, 11.638], [3.956, 7.733, 19.131], [7.876, 6.501, 17.14], [4.23, 9.842, 17.2], [2.208, 6.803, 13.012], [0.372, 0.764, 16.645], [8.56, 7.486, 15.61], [8.878, 5.747, 12.398], [6.294, 8.319, 15.724], [4.82, 9.144, 14.908]]}, "structure_after_r2SCAN": {"cell_angstrom": [10.5, 10.5, 30.0], "elements": "O Si O O O O O O Si Si O O O Si O O O Si O O Si O O O Si Si O Si Si Si Si O O O O O O Si Si O Si O Si O O O O O Si Si O O O Si O O O Si O O Si O Si O O Si Si O O O O O Hf O O O Hf O O O O O O O O O Hf O Hf O O O O O O O Hf O O O O O Hf O Hf O O O Hf O Hf Hf Hf O O O Hf O Hf Hf O O O Hf Hf O Hf O Hf O O Hf O O O Hf O Hf Hf Hf O Hf O O O O O O Te Ba O Ba Te O O O O O Ba Ba Te O O Te", "tags": "11000011000111110101000110110001100010001001010111000100100101010110100021211122221122221212212211122111121222221212111121122122212211111212211111111111111111111111", "positions_angstrom": [[0.87, 5.231, 11.746], [0.82, 0.998, 9.342], [7.84, 9.416, 5.762], [8.157, 5.403, 7.552], [1.144, 0.239, 6.009], [3.814, 4.537, 5.75], [6.549, 8.794, 10.393], [6.47, 0.914, 9.893], [5.002, 1.686, 6.284], [2.759, 5.348, 6.712], [5.724, 2.92, 5.539], [3.361, 1.645, 11.205], [4.236, 9.916, 9.977], [3.114, 0.135, 10.962], [9.603, 3.309, 12.212], [6.478, 7.05, 12.497], [7.448, 3.324, 9.06], [9.865, 4.83, 11.506], [1.737, 1.59, 8.131], [2.716, 9.873, 12.398], [8.158, 5.497, 5.924], [0.932, 2.723, 5.811], [3.029, 6.828, 6.131], [9.406, 4.823, 9.928], [9.462, 9.504, 11.722], [9.995, 9.21, 8.815], [9.712, 8.725, 10.314], [10.249, 1.857, 11.88], [6.322, 9.556, 6.328], [4.019, 7.942, 6.746], [8.679, 4.283, 8.602], [5.284, 5.76, 10.089], [1.615, 10.14, 17.535], [1.177, 5.092, 6.611], [6.14, 9.698, 7.946], [0.122, 8.522, 5.766], [0.8, 1.271, 13.005], [4.744, 5.787, 8.608], [5.435, 4.437, 5.993], [9.903, 0.354, 8.864], [7.422, 5.777, 12.772], [5.652, 0.36, 5.668], [0.051, 3.935, 6.389], [6.731, 4.519, 12.014], [9.838, 3.474, 7.784], [5.217, 3.267, 10.206], [8.956, 8.503, 7.802], [1.666, 10.414, 10.164], [1.372, 10.205, 13.302], [6.148, 2.359, 9.235], [4.578, 7.365, 8.183], [5.369, 8.294, 5.914], [9.338, 4.465, 5.435], [6.628, 8.593, 12.008], [8.583, 6.984, 5.524], [2.973, 9.179, 6.656], [0.428, 2.171, 10.404], [1.333, 9.26, 6.613], [5.412, 1.902, 7.83], [4.036, 4.764, 12.158], [9.041, 8.372, 6.18], [5.561, 9.539, 12.714], [1.845, 1.586, 6.511], [8.151, 8.951, 12.427], [5.596, 4.886, 7.555], [5.3, 4.561, 11.251], [5.807, 9.955, 9.536], [3.397, 1.702, 6.102], [0.232, 9.192, 12.664], [3.217, 5.222, 8.295], [0.969, 8.95, 8.169], [6.674, 5.241, 5.294], [6.754, 8.806, 23.919], [6.011, 4.192, 15.926], [10.71, 7.067, 24.292], [4.457, 5.41, 18.666], [3.055, 6.924, 19.013], [9.595, 3.562, 20.66], [2.652, 10.563, 24.339], [5.457, 10.555, 24.288], [2.971, 5.308, 22.515], [0.251, 5.319, 22.329], [4.299, 10.613, 20.685], [6.719, 2.305, 18.204], [2.653, 7.057, 24.333], [8.227, 1.809, 22.528], [6.753, 1.806, 23.915], [7.899, 10.56, 24.345], [0.514, 5.219, 20.236], [0.258, 1.81, 22.332], [9.698, 5.207, 18.686], [10.703, 3.57, 24.283], [2.977, 1.808, 22.524], [9.513, 9.708, 16.01], [5.508, 8.8, 22.33], [8.229, 8.813, 22.534], [3.136, 10.625, 18.79], [1.558, 9.816, 14.822], [1.935, 1.906, 18.7], [5.5, 5.305, 22.323], [2.647, 3.562, 24.334], [1.615, 3.511, 20.542], [5.922, 1.722, 20.238], [1.625, 10.324, 20.163], [3.088, 3.576, 19.055], [0.259, 8.824, 22.339], [7.623, 5.483, 14.356], [8.223, 5.314, 22.522], [4.091, 7.057, 22.806], [7.894, 3.559, 24.334], [9.341, 7.063, 22.818], [1.503, 5.312, 23.912], [0.912, 8.576, 16.696], [5.506, 1.802, 22.328], [3.642, 3.22, 16.973], [5.456, 7.051, 24.284], [5.58, 8.908, 20.264], [9.732, 2.042, 18.588], [0.243, 8.892, 20.261], [8.549, 6.863, 18.785], [5.452, 3.558, 24.281], [9.657, 10.553, 20.706], [10.199, 8.212, 18.352], [1.509, 8.813, 23.922], [1.504, 1.812, 23.917], [4.406, 6.986, 20.703], [4.093, 10.558, 22.811], [7.899, 7.056, 24.343], [9.337, 3.563, 22.809], [10.438, 7.328, 15.244], [10.709, 10.571, 24.303], [4.087, 3.559, 22.804], [4.408, 3.649, 20.623], [6.825, 7.377, 19.785], [6.769, 10.465, 19.99], [8.36, 3.53, 18.874], [1.926, 5.197, 18.733], [6.749, 5.307, 23.911], [0.423, 1.746, 20.173], [9.345, 10.563, 22.823], [2.978, 8.811, 22.527], [5.806, 5.308, 20.167], [2.427, 7.401, 17.119], [9.489, 7.072, 20.643], [1.565, 7.202, 20.29], [4.458, 1.78, 18.818], [4.061, 7.956, 14.577], [6.975, 3.5, 20.432], [7.535, 3.644, 15.098], [2.471, 3.769, 10.436], [8.791, 3.667, 16.444], [5.476, 6.654, 16.52], [5.117, 2.006, 16.902], [7.193, 5.269, 18.598], [9.244, 0.62, 11.61], [4.145, 8.749, 18.791], [8.038, 7.367, 16.834], [4.154, 10.812, 16.864], [2.057, 6.742, 13.56], [0.553, 1.691, 16.458], [8.698, 8.212, 15.274], [8.907, 5.945, 12.184], [6.352, 9.156, 15.449], [4.806, 9.655, 14.578]]}, "run_times": ["melt and quench of 2 cells with the learned potential PET-MAD, 64 runs (164 atoms): 2,436 to 5,922 s each on 4 vCPUs (AMD EPYC, Intel Xeon).", "r²SCAN relaxation, 127 runs (164 atoms): 134 to 1,048 s each on 16 vCPUs (AMD EPYC, Intel Xeon).", "HSE06 single point, 4 runs (164 atoms): 400 to 877 s each on 16 vCPUs (AMD EPYC, Intel Xeon)."]}